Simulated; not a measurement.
{"formula": "Sc4Rh2PtGa", "space_group": "R-3m", "property": "plasma frequency and Fermi velocity", "method": {"name": "r²SCAN", "program": "The DFT code and BoltzTraP2 26.3.1", "known_error": "In our tests on 28 metals, its plasma frequencies missed the measured ones by 13% in the median and were mostly too high, most of all in the magnets Fe and FeSn, at 1.7 and 2.6 times the measured."}, "notes": ["BoltzTraP2 interpolated the bands from 396 irreducible k-points. The sums over the Fermi surface are at 300 K, without spin–orbit coupling. The plasma frequency is Drude's, unscreened. All electrons are taken to have one mean free path λ, which isn't calculated. Correlations that make electrons heavier are left out."], "values": {"plasma_frequency_eV": 4.96, "rms_fermi_velocity_1e5_m_per_s": 6.0, "resistivity_times_mean_free_path_1e-16_ohm_m2": 12.7, "lowest_plasma_frequency_eV": 4.92, "highest_plasma_frequency_eV": 5.03, "resistivity_times_mean_free_path_along_best_axis_1e-16_ohm_m2": 12.2, "resistivity_times_mean_free_path_along_worst_axis_1e-16_ohm_m2": 12.9}, "structure": {"cell": {"a": 4.606, "c": 22.737}, "sites": [["Sc", "6c", 0, 0, 0.1231], ["Sc", "6c", 0, 0, 0.3737], ["Rh", "6c", 0, 0, 0.2499], ["Pt", "3a", 0, 0, 0], ["Ga", "3b", 0, 0, 0.5]], "relaxed_in": "r²SCAN", "starting_structure": "a calculated one from the Alexandria database"}, "ground_state": {"method": "r²SCAN", "program": "dft", "energy_above_hull_meV_per_atom": 54, "magnetic_order": "none"}, "notes_on_the_results": {"notes": ["The plasma frequency is 4.92 eV in the ab plane and 5.03 along c, with a root mean square of 4.96. On their own k-mesh, these sums have 0.45 states per eV and atom at the Fermi level.", "The resistivity times λ is 12.9 × 10⁻¹⁶ Ω m² in the ab plane and 12.2 along c, with a harmonic mean of 12.7."]}, "run_times": {"this_property": ["r²SCAN single point with band energies, 2 runs (8 atoms, 392 k-points): 15 s (bands at 58 k-points) and 24 s (bands at 144 k-points) on 4 vCPUs (AMD EPYC).", "r²SCAN single point with band energies, 3 runs (8 atoms, 392 k-points): from 12 s (bands at 396 k-points) to 16 s (bands at 320 k-points) on 16 vCPUs (AMD EPYC), summing to 40 s.", "BoltzTraP2, band interpolation and Boltzmann transport, 3 runs (8 atoms): from 5 s (4 bands, 58 irreducible k-points) to 6 s (5 bands, 396 irreducible k-points) on 4 vCPUs (Intel Xeon), summing to 17 s.", "Together these used 14 vCPU-minutes."]}}